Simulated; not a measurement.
{"formula": "ScHfAu", "space_group": "P4mm", "property": "magnetic moments under pressure", "method": {"name": "r²SCAN, from cells of slightly less and more volume with the shape and atoms relaxed, at 0 K", "program": "dft", "known_error": "In our tests of r²SCAN on three strongly magnetic metals, the net moment's fall with pressure was within 12% of the measured one in two of them, but three times too small in YFe₂, and in 29 crystals whose d ln m/d ln V was 1 or more, another meta-GGA found no magnetic order in half, and typically differed by a factor of two in the rest."}, "notes": ["The values leave out spin–orbit coupling."], "caution": "The crystal's structure or ground state is in some doubt; see the notes after the results.", "structure": {"cell": {"a": 3.303, "c": 11.324}, "sites": [["Sc", "1a", 0, 0, 0], ["Sc", "1a", 0, 0, 0.3073], ["Hf", "1a", 0, 0, 0.6217], ["Hf", "1b", 0.5, 0.5, 0.7996], ["Au", "1b", 0.5, 0.5, 0.1515], ["Au", "1b", 0.5, 0.5, 0.4675]], "relaxed_in": "r²SCAN", "starting_structure": "a calculated one from the Alexandria database"}, "values": {"log_moment_slope_with_log_volume": -0.01, "hydrostatic_bulk_modulus_GPa": 108}, "ground_state": {"method": "r²SCAN", "program": "dft", "energy_above_hull_meV_per_atom": 78, "magnetic_order": "antiferromagnetic", "kind_of_order_is_decided_in_this_method": false}, "notes_on_the_results": {"notes": ["With 2% less and more volume (steps of 0.02 in ln V), and the shape and atoms relaxed, in the same magnetic order, the pressure changes by +2.24 and −2.07 GPa, which is a bulk modulus of 108 GPa. Each 1% of volume changes a by 0.31% and c by 0.38%.", "The integral of the spin density's size, which is 0.15 μB per atom, changes by −0.16% when squeezed and by −0.20% when stretched, so d ln m/d ln V is −0.01.", "The remaining notes are on the crystal's structure and ground state.", "The magnetic order is undecided, since the lowest states are too close to rank with confidence. DFT often gives a metal weak moments that the real one lacks, so this one's may not be real."]}, "run_times": {"this_property": ["r²SCAN relaxation in a fixed cell, 5 runs (12 atoms, 484 k-points, spin-polarised): from 98 s (2 steps) to 2.8 min (4 steps) on 16 vCPUs (Intel Xeon), summing to 12 min."]}}